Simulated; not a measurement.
{"formula": "Ca2Zr3O8", "space_group": "C2/m", "property": "spin–orbit splittings at the band edges", "method": {"name": "r²SCAN with spin–orbit coupling", "program": "dft", "known_error": "In our tests on 11 semiconductors with no atom heavier than tellurium, r²SCAN's split-off energies were typically 5% under the measured ones (in Carrier and Wei, arXiv:cond-mat/0403409), while its gaps are usually too narrow, and its spin splittings have had only one test against measurement (Sakano et al., arXiv:1205.3005)."}, "notes": ["The bands, and so the gap, were made self-consistent with spin–orbit coupling, with no atom moved.", "The crystal has an inversion, which with time reversal keeps every level twofold, so no band's spins are split.", "Coordinates of k are in the reciprocal axes of the conventional cell.", "The remaining notes are on the crystal's structure and ground state.", "The gap in r²SCAN is typically 20 to 30% too narrow, by our tests."], "caution": "The crystal's structure or ground state is in some doubt; see the notes after the results.", "structure": {"cell": {"a": 11.301, "b": 6.514, "c": 5.422, "beta": 111.2}, "sites": [["Ca", "4i", 0.2799, 0, 0.849], ["Zr", "2a", 0, 0, 0], ["Zr", "4h", 0, 0.2639, 0.5], ["O", "4i", 0.1017, 0, 0.4138], ["O", "4i", 0.3968, 0, 0.5687], ["O", "8j", 0.1109, 0.2185, 0.8974]], "relaxed_in": "r²SCAN", "starting_structure": "a calculated one from the Open Quantum Materials Database"}, "values": {"r²SCAN_gap_without_the_coupling_eV": 4.33, "r²SCAN_gap_with_the_coupling_eV": 4.33, "valence_top_at": "near k = (0, 0.5, 0.5)", "conduction_bottom_at": "zone-boundary point k = (0, 0, 0.5)", "valence_spin_splitting_meV": 0, "valence_spin_splitting_coefficient_α_eV_Å": 0, "conduction_spin_splitting_meV": 0, "conduction_spin_splitting_coefficient_α_eV_Å": 0}, "ground_state": {"method": "r²SCAN", "program": "dft", "energy_above_hull_meV_per_atom": 59, "magnetic_order": "none"}, "notes_on_the_results": {"notes": ["Without the coupling, neither edge is a threefold level that lies clear of the other bands, so no split-off energy is given.", "The remaining notes are on the crystal's structure and ground state.", "Learned potentials relaxed some other structures of this formula and put them higher, and DFT didn't calculate them, so one may still be lower."]}, "run_times": {"this_property": ["r²SCAN+SOC single point with band energies (13 atoms, 60 k-points, with a search for the band edges over many further k-points): 12 s on 16 vCPUs (AMD EPYC)."]}}